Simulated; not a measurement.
{"formula": "HfSe3", "space_group": "P2_1/m", "property": "electronic permittivity and Born charges", "method": {"name": "HSE06 perturbation theory, with the ions held, on the structure from r²SCAN+rVV10", "program": "dft", "known_error": "In our tests of HSE06 on 19 crystals without moments, the electronic permittivity was typically 2% from the measured one, and at worst 35% too low."}, "notes": ["The structure's stability wasn't tested in HSE06.", "The values leave out spin–orbit coupling.", "The remaining notes are on the crystal's structure and ground state.", "With spin–orbit coupling a gap in r²SCAN+rVV10 is usually too narrow, so it needn't be nearer the real one than the gap without."], "caution": "Some of these results are doubtful; see the notes after them.", "structure": {"cell": {"a": 5.404, "b": 3.726, "c": 9.463, "beta": 97.66}, "sites": [["Hf", "2e", 0.2139, 0.25, 0.3435], ["Se", "2e", 0.047, 0.25, 0.8259], ["Se", "2e", 0.6118, 0.25, 0.8307], ["Se", "2e", 0.7372, 0.25, 0.4469]], "relaxed_in": "r²SCAN+rVV10", "starting_structure": "a calculated one from the Materials Project"}, "values": {"electronic_permittivity": null, "refractive_index": null, "principal_refractive_indices": null, "birefringence": null, "reflectance_below_the_gap": null, "electronic_polarisability_Å3_per_formula_unit": null, "electronic_permittivity_tensor": null, "born_charges_e": null}, "ground_state": {"method": "r²SCAN+rVV10", "program": "dft", "energy_above_hull_meV_per_atom": 0, "magnetic_order": "none"}, "notes_on_the_results": {"notes": ["The numbers that follow are only as calculated, and are too unsure to count as results. The response to a field didn't converge with the k-points of our usual mesh, and no finer one was run.", "Electronic permittivity ε∞, with the ions held: 8.58 along b, and from 5.80 to 9.98 in the plane of a and c, with a mean of 8.12. Well below the gap and above the vibrations, the mean gives a refractive index of 2.850, and the birefringence is 0.750. Light that passes straight through the layers has indices of 2.930 and 3.159, which differ by 0.229.", "Born charges in e, as means over directions: Hf +3.44 (principal values +2.07, +2.77 and +5.48), Se1 −0.82 (principal values −1.55, −0.71 and −0.18), Se2 −0.74 (principal values −1.60, −0.62 and −0.01), Se3 −1.88 (principal values −2.32, −2.17 and −1.15).", "Where the gap without exact exchange is narrow or closed, as it is here, HSE06's electronic permittivity can be far off.", "The remaining notes are on the crystal's structure and ground state.", "At its size, the gap in r²SCAN+rVV10 is typically 20 to 40% too narrow, by our tests, and can be under half the real one."]}, "run_times": {"this_property": ["HSE06 single point (8 atoms, 48 k-points): 39 s on 16 vCPUs (AMD EPYC).", "HSE06 DFPT permittivity and Born charges with their ground state (8 atoms, 48 k-points): 8.3 min on 16 vCPUs (AMD EPYC).", "Together these used 2.4 vCPU-hours."]}}